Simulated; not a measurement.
{"formula": "Ta2NbPd8", "space_group": "C2/m", "property": "electric field gradients and quadrupole couplings", "method": {"name": "r²SCAN", "program": "our DFT code", "known_error": "In our tests on 74 crystals, 83 quadrupole couplings of various elements lay typically 10% from the measured ones, and within 25% four times in five, though small ones can be far off."}, "notes": ["The gradients are for atoms at rest. Vzz is the tensor's principal value of largest size. A coupling is the size of eQVzz/h, for the isotope's tabulated quadrupole moment Q (Stone, IAEA, INDC(NDS)-0833, 2021). A site's number counts its element's sites in the structure's order.", "Spin–orbit coupling is left out, which can move the gradients at and beside Ta. In our tests it moved some heavy elements' by next to nothing, and Bi's in Bi₂Se₃ by over half."], "caution": "Some of these results are doubtful; see the notes after them.", "structure": {"cell": {"a": 14.078, "b": 3.989, "c": 6.437, "beta": 108.87}, "sites": [["Ta", "4i", 0.2821, 0, 0.3438], ["Nb", "2a", 0, 0, 0], ["Pd", "4i", 0.1016, 0, 0.447], ["Pd", "4i", 0.1795, 0, 0.911], ["Pd", "4i", 0.3565, 0, 0.8055], ["Pd", "4i", 0.4583, 0, 0.2653]], "relaxed_in": "r²SCAN", "starting_structure": "a calculated one from the Alexandria database"}, "values": {"sites": {"Ta": {"Vzz_1e21_V_per_m2": 3.68, "asymmetry": 0.35, "isotope": "181Ta", "quadrupole_coupling_size_MHz": 282, "highest_NQR_line_MHz": 59.7}, "Nb": {"Vzz_1e21_V_per_m2": -2.96, "asymmetry": 0.38, "Vzz_axis": "at 27° to its shortest bond (to Pd)", "isotope": "93Nb", "quadrupole_coupling_size_MHz": 22.9, "highest_NQR_line_MHz": 3.77}, "Pd1": {"Vzz_1e21_V_per_m2": -2.42, "asymmetry": 0.57, "isotope": "105Pd", "quadrupole_coupling_size_MHz": 38.7, "highest_NQR_line_MHz": 11.0}, "Pd2": {"Vzz_1e21_V_per_m2": -1.94, "asymmetry": 0.86, "isotope": "105Pd", "quadrupole_coupling_size_MHz": 31.0, "highest_NQR_line_MHz": 8.39}, "Pd3": {"Vzz_1e21_V_per_m2": -7.45, "asymmetry": 0.49, "isotope": "105Pd", "quadrupole_coupling_size_MHz": 119, "highest_NQR_line_MHz": 34.2}, "Pd4": {"Vzz_1e21_V_per_m2": -3.71, "asymmetry": 0.96, "isotope": "105Pd", "quadrupole_coupling_size_MHz": 59.3, "highest_NQR_line_MHz": 15.8}}}, "ground_state": {"method": "r²SCAN", "program": "our DFT code", "energy_above_hull_meV_per_atom": 74, "magnetic_order": "none"}, "notes_on_the_results": {"notes": ["By Löwdin's projections, Nb's d orbitals hold 4.11 electrons, and dxy + dx²−y² − (dxz + dyz)/2 − dz² is −0.05, with z along the axis of Vzz. These counts move charge from anions to cations, so they compare only between sites with like neighbours, and to about 0.03 electron. A positive imbalance makes Vzz more positive, but uneven p orbitals, which aren't counted, often outweigh it.", "The gradient at Pd1, Pd2, Pd3 and Pd4 is what is left of large parts that cancel. In our repeats of gradients over 0.3 × 10²¹ V/m² that passed our other checks, our DFT code's and VASP's sizes differed by over a quarter at 3 of 36 sites of Pd and 12 of 55 of Pt.", "At Ta, Pd1, Pd2, Pd3 and Pd4, a coarser mesh of k-points may change the gradient by up to a quarter, or by 0.04 × 10²¹ V/m² where it is small.", "Where the asymmetry is near 1, Vzz's sign and axis say little."]}, "run_times": {"this_property": ["Our DFT code, r²SCAN single point with electric field gradients, 2 runs (11 atoms): 22 s (560 k-points) and 40 s (1,250 k-points) on 16 vCPUs (Intel Xeon).", "Our DFT code, r²SCAN single point (11 atoms, 560 k-points): 42 s on 16 vCPUs (Intel Xeon).", "Together these used 28 vCPU-minutes."]}}